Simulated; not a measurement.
{"formula": "NaTlCaBr6", "space_group": "P-31c", "property": "electric field gradients and quadrupole couplings", "method": {"name": "r²SCAN+rVV10", "program": "dft", "known_error": "In our tests on 74 crystals, 83 quadrupole couplings of various elements lay typically 10% from the measured ones, and within 25% four times in five, though small ones can be far off."}, "notes": ["The gradients are for atoms at rest. Vzz is the tensor's principal value of largest size. A coupling is the size of eQVzz/h, for the isotope's tabulated quadrupole moment Q (Stone, IAEA, INDC(NDS)-0833, 2021).", "Spin–orbit coupling is left out, which can move the gradients at and beside Tl. In our tests it moved some heavy elements' by next to nothing, and Bi's in Bi₂Se₃ by over half.", "We haven't compared a gradient at Tl with measurement, so the known error doesn't cover it.", "The remaining notes are on the crystal's structure and ground state.", "The gap of a halide in r²SCAN+rVV10 is typically 25 to 35% too narrow, by our tests."], "structure": {"cell": {"a": 7.125, "c": 12.862}, "sites": [["Na", "2b", 0, 0, 0], ["Tl", "2c", "1/3", "2/3", 0.25], ["Ca", "2d", "2/3", "1/3", 0.25], ["Br", "12i", 0.0122, 0.3551, 0.1252]], "relaxed_in": "r²SCAN+rVV10", "starting_structure": "a calculated one from the Alexandria database"}, "values": {"sites": {"Na": {"Vzz_1e21_V_per_m2": -0.022, "asymmetry": 0.0, "isotope": "23Na", "quadrupole_coupling_size_MHz": 0.055, "highest_NQR_line_MHz": 0.027}, "Tl": {"Vzz_1e21_V_per_m2": -0.188, "asymmetry": 0.0}, "Ca": {"Vzz_1e21_V_per_m2": 0.36, "asymmetry": 0.0, "isotope": "43Ca", "quadrupole_coupling_size_MHz": 0.359, "highest_NQR_line_MHz": 0.077}, "Br": {"Vzz_1e21_V_per_m2": 27.0, "asymmetry": 0.55, "Vzz_axis": "towards a neighbouring Tl", "isotope": "79Br", "quadrupole_coupling_size_MHz": 201, "highest_NQR_line_MHz": 106}}}, "ground_state": {"method": "r²SCAN+rVV10", "program": "dft", "energy_above_hull_meV_per_atom": 16, "magnetic_order": "none"}, "notes_on_the_results": {"notes": ["By Löwdin's projections, Br's p orbital along the axis of Vzz holds 1.65 electrons, and the two across it 1.89 each on average. These counts move charge from anions to cations, so they compare only between sites with like neighbours, and to about 0.03 electron. In our tests such counts followed large changes of a gradient, but not always those of about 10%."]}, "run_times": {"this_property": ["r²SCAN+rVV10 single point with electric field gradients (18 atoms, 75 k-points): 17 s on 16 vCPUs (Intel Xeon).", "r²SCAN+rVV10 single point (18 atoms, 75 k-points): 17 s on 16 vCPUs (Intel Xeon).", "Together these used 9.1 vCPU-minutes."]}}